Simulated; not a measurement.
{"formula": "CdMn2SnCl8", "space_group": "P2/m", "property": "refractive index and optical absorption", "method": {"name": "r²SCAN+U+rVV10 by independent particles, moved to HSE06's gap, without excitons, local fields, phonons or spin–orbit coupling", "program": "dft", "known_error": "We have no test on magnets, and in our tests on 54 other crystals with direct gaps over 1.2 eV, it missed the refractive index measured below the gap by 3% on average."}, "notes": ["In a magnet one shift for all transitions is crude, and those within an ion's own shell, which colour many such crystals, are missing.", "The onsets share the error of HSE06's gap. We have no test on such magnets, and in our tests on 44 magnetic insulators of 3d metals HSE06 missed the measured gap by 0.7 eV on average.", "The remaining notes are on the crystal's structure and ground state.", "In our tests on five chlorides and bromides, the gap in r²SCAN with a U was up to 1.5 eV too narrow.", "r²SCAN+U+rVV10 can choose the wrong magnetic order, or give one to a crystal that really has none."], "values": {"refractive_index_at_long_wavelengths": 1.97, "electronic_permittivity": 3.86, "refractive_index_at_589_nm": 2.03, "refractive_index_at_589_nm_by_polarisation": {"at 12° from a": 2.02, "at 11° from c": 2.03, "along b": 2.03}, "birefringence_at_long_wavelengths": 0.018, "birefringence_at_589_nm": 0.016, "abbe_number": 21, "onset_of_direct_absorption_at_1_per_μm_eV": 3.93, "onset_above_band_gap_eV": 0.26, "onset_of_direct_absorption_at_10_per_μm_eV": 4.18, "direct_absorption_at_589_nm_per_μm": 0, "efficiency_of_an_ideal_solar_cell_0.5_μm_thick_by_direct_absorption_percent": 0.1}, "structure": {"cell": {"a": 5.982, "b": 7.797, "c": 6.317, "beta": 90.38}, "sites": [["Cd", "1a", 0, 0, 0], ["Mn", "2l", 0.5, 0.2432, 0.5], ["Sn", "1b", 0, 0.5, 0], ["Cl", "2m", 0.2645, 0, 0.6551], ["Cl", "2n", 0.276, 0.5, 0.6401], ["Cl", "4o", 0.2565, 0.2338, 0.1697]], "relaxed_in": "r²SCAN+U+rVV10 (U = 1.7 eV on Mn)", "starting_structure": "a calculated one from the Alexandria database"}, "ground_state": {"method": "r²SCAN+U+rVV10", "program": "dft", "energy_above_hull_meV_per_atom": 45, "magnetic_order": "antiferromagnetic"}, "notes_on_the_results": {"notes": ["Every transition is moved up by 0.67 eV, which makes the least direct gap 3.84 eV, as in HSE06. The band gap in HSE06 is 3.67 eV, and without phonons nothing is absorbed between the two.", "The transition across r²SCAN+U+rVV10's least direct gap is weak: its Kane energy 2|p|²/m is 0.13 eV, as a mean over polarisations. The first transition at that point whose mean Kane energy is 1 eV or more lies 0.49 eV higher.", "Some polarisation reaches 1 per μm at 3.86 eV, and at 3.96 eV all of them do, a spread of 0.10 eV. The first polarisation lies along b and the last nearly perpendicular to the bc plane, 90° apart.", "Up to 11 eV, the mean ε₂, smoothed by 0.1 eV, has a peak of 4.3 at 6.6 eV."]}, "run_times": {"this_property": ["HSE06 single point with band energies (24 atoms, 18 k-points, bands at 9 k-points, spin-polarised): 73 s on 32 vCPUs (Intel Xeon).", "r²SCAN+U+rVV10 single point with independent-particle optics (24 atoms, 80 k-points, 40-point k-mesh for the optics, 248 bands, k·p interpolation between the k-points, spin-polarised): 2.9 min on 16 vCPUs (Intel Xeon).", "r²SCAN+U+rVV10 single point with independent-particle optics (24 atoms, 80 k-points, 1 k-point for the optics, 68 empty bands, spin-polarised): 86 s on 16 vCPUs (Intel Xeon).", "Together these used 1.8 vCPU-hours."]}}